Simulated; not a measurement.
{"formula": "MgPd5Te", "space_group": "P4/mmm", "property": "plasma frequency and Fermi velocity", "method": {"name": "r²SCAN", "program": "The DFT code and BoltzTraP2 26.3.1", "known_error": "In our tests on 28 metals, its plasma frequencies missed the measured ones by 13% in the median and were mostly too high, most of all in the magnets Fe and FeSn, at 1.7 and 2.6 times the measured."}, "notes": ["BoltzTraP2 interpolated the bands from 405 irreducible k-points. The sums over the Fermi surface are at 300 K, without spin–orbit coupling. The plasma frequency is Drude's, unscreened. All electrons are taken to have one mean free path λ, which isn't calculated. Correlations that make electrons heavier are left out."], "values": {"plasma_frequency_eV": 3.35, "rms_fermi_velocity_1e5_m_per_s": 4.83, "resistivity_times_mean_free_path_1e-16_ohm_m2": 25.3, "lowest_plasma_frequency_eV": 2.96, "highest_plasma_frequency_eV": 4.03, "resistivity_times_mean_free_path_along_best_axis_1e-16_ohm_m2": 21.7, "resistivity_times_mean_free_path_along_worst_axis_1e-16_ohm_m2": 27.6}, "structure": {"cell": {"a": 4.028, "c": 7.32}, "sites": [["Mg", "1a", 0, 0, 0], ["Pd", "1c", 0.5, 0.5, 0], ["Pd", "4i", 0, 0.5, 0.2618], ["Te", "1d", 0.5, 0.5, 0.5]], "relaxed_in": "r²SCAN", "starting_structure": "a calculated one, made by putting other elements into a structure from the Materials Project or the Crystallography Open Database and relaxing it with the learned potential PET-OMat"}, "ground_state": {"method": "r²SCAN", "program": "dft", "energy_above_hull_meV_per_atom": 0, "magnetic_order": "none"}, "notes_on_the_results": {"notes": ["The plasma frequency is 2.96 eV in the ab plane and 4.03 along c, with a root mean square of 3.35. On their own k-mesh, these sums have 0.31 states per eV and atom at the Fermi level.", "The resistivity times λ is 27.6 × 10⁻¹⁶ Ω m² in the ab plane and 21.7 along c, with a harmonic mean of 25.3."]}, "run_times": {"this_property": ["r²SCAN single point with band energies, 2 runs (7 atoms, 384 k-points): 13 s (bands at 72 k-points) and 14 s (bands at 175 k-points) on 4 vCPUs (AMD EPYC).", "r²SCAN single point with band energies, 3 runs (7 atoms, 384 k-points): from 7 s (bands at 320 k-points) to 11 s (bands at 405 k-points) on 16 vCPUs (AMD EPYC), summing to 26 s.", "BoltzTraP2, band interpolation and Boltzmann transport, 3 runs (7 atoms, 4 bands): from 4 s (72 irreducible k-points) to 7 s (405 irreducible k-points) on 4 vCPUs (Intel Xeon), summing to 17 s.", "Together these used 9.9 vCPU-minutes."]}}